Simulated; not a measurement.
{"formula": "RuAgZn2", "space_group": "P4/mmm", "property": "orbital make-up of the electronic states", "method": {"name": "r²SCAN, with Löwdin's projections of the states", "program": "our DFT code", "known_error": "In our tests on 61 crystals, our DFT code and VASP agreed within 0.05 eV on a centre and 1 point on a share nine times in ten, but another choice of orbitals often changes a share by 10 to 60% of itself, and typically moves a centre by 0.1 eV, or by 0.3 for an early metal's d and 0.7 for a metal's p."}, "notes": ["Our DFT code projects the states on free atoms' orbitals, made orthogonal by Löwdin's method, and our own script averages over energy, so counts and shares are approximate.", "A shell's centre is the mean energy of the middle 80% of its filled states, over all its element's atoms, and its marks are the means around their 10% and 90% points. Its count includes its share of the bonds, so a formally empty shell has one too.", "In our tests against measurement (in arXiv:1505.05245 and arXiv:2007.11150), r²SCAN put the d states of Zn and Cd 1.6 to 3.2 eV too high.", "Energies are from the Fermi level, and states are counted down to −12 eV, or −17 for Zn 3d. A shell may have gaps between its marks, so its centre is a mean and needn't be a level. Weight in a distant band can pull a mark far out, and the centre too.", "Densities of states are of both spins, and are converged to about 5%, except beside narrow peaks and in dips. Those at the Fermi level are averaged over about 0.1 eV, so beside a steep edge they take in its tail.", "The rest of the states lies in shells that aren't named, such as most elements' outer s, or in no orbital, as between the atoms. Most metals' empty p shells aren't projected on, so their neighbours' counts and shares take in part of that weight."], "structure": {"cell": {"a": 4.16, "c": 3.272}, "sites": [["Ru", "1a", 0, 0, 0], ["Ag", "1c", 0.5, 0.5, 0], ["Zn", "2e", 0, 0.5, 0.5]], "relaxed_in": "r²SCAN", "starting_structure": "a calculated one from the Alexandria database"}, "values": {"filled_shells": {"Ru 4d": {"electrons_per_atom": 8.0, "centre_eV": -1.65, "lower_mark_eV": -4.6, "upper_mark_eV": -0.5}, "Ag 4d": {"electrons_per_atom": 9.8, "centre_eV": -5.4, "lower_mark_eV": -7.1, "upper_mark_eV": -3.9}, "Zn 3d": {"electrons_per_atom": 10.0, "centre_eV": -7.22, "lower_mark_eV": -7.6, "upper_mark_eV": -6.2}}, "states_at_the_fermi_level_per_eV_per_atom": 0.35, "mean_states_per_eV_per_atom_in_ranges_from_the_fermi_level": {"−1.5 to 0 eV": 0.81, "−0.3 to 0 eV": 0.49, "0 to 0.3 eV": 0.26, "0 to 1.5 eV": 0.31}, "shares_at_the_fermi_level_percent": {"Ru 4d": 73, "Ag 4d": 2, "Zn 3d": 2, "the rest": 22}, "states_at_the_fermi_level_per_eV_per_atom_of_its_element": {"Ru 4d": 1.03, "Ag 4d": 0.034, "Zn 3d": 0.016}}, "ground_state": {"method": "r²SCAN", "program": "our DFT code", "energy_above_hull_meV_per_atom": 62, "magnetic_order": "none"}, "notes_on_the_results": {"notes": ["Within 1.5 eV of the Fermi level the density of states, per eV and atom and averaged over about 0.1 eV, is highest (1.60) at the lower end of that range. Within 1.5 eV of the Fermi level it is lowest (0.20) at +0.45 eV."]}, "run_times": {"this_property": ["Our DFT code, r²SCAN single point with density of states (4 atoms, 891 k-points, 5,120-point k-mesh for the density of states): 17 s on 4 vCPUs (AMD EPYC)."]}}